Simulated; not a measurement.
{"formula": "Ca2Te2O7", "space_group": "Cm", "property": "relaxed structure and formation energy", "method": {"name": "r²SCAN", "program": "our DFT code", "known_error": "On oxides and halides in our tests, it missed measured formation enthalpies by 0.07 eV per atom and volumes by 1% on average. Its competing phases and elements may have used any of our builds. Put on one zero, their energies agreed within 0.13 meV per atom in nine of ten, but about one magnetic run in fifty ended in another state."}, "notes": ["The values with spin–orbit coupling rest on a further run, with no atom moved. All the others leave it out. In our tests on six compounds, our DFT code and VASP differed by 0.01 eV per atom on average in the coupling's effect on the formation energy.", "The hull is built from a list of measured and predicted phases of these elements, in the same method. Most of those were relaxed by a learned potential and then loosely by DFT, which in a few left the potential's cell as it was.", "A label such as Te1 counts that element's sites, in the structure's order.", "The formation energy is relative to fcc Ca, trigonal Te and O₂ molecules.", "Our list of phases has no other structure of this formula, so none was compared.", "The gap in r²SCAN is typically 20 to 30% too narrow, by our tests."], "caution": "Some of these results are doubtful; see the notes after them.", "structure": {"cell": {"a": 7.392, "b": 8.437, "c": 5.11, "beta": 90.26}, "sites": [["Ca", "4b", 0, 0.2255, 0], ["Te", "2a", 0.2151, 0, 0.5255], ["Te", "2a", 0.7038, 0, 0.4677], ["O", "2a", 0.0991, 0, 0.2062], ["O", "2a", 0.4375, 0, 0.3232], ["O", "2a", 0.9701, 0, 0.6762], ["O", "4b", 0.2436, 0.3367, 0.2315], ["O", "4b", 0.2705, 0.1761, 0.7262]], "relaxed_in": "r²SCAN", "before_relaxation": {"source": "a calculated one from the Alexandria database", "space_group": "Cm", "cell": {"a": 7.27, "b": 9.187, "c": 5.491, "beta": 91.66}, "sites": [["Ca", "4b", 0, 0.2034, 0], ["Te", "2a", 0.216, 0, 0.5778], ["Te", "2a", 0.6982, 0, 0.4033], ["O", "2a", 0.066, 0, 0.2899], ["O", "2a", 0.425, 0, 0.348], ["O", "2a", 0.994, 0, 0.7592], ["O", "4b", 0.2226, 0.3447, 0.1843], ["O", "4b", 0.292, 0.1725, 0.734]]}}, "values": {"formation_energy_eV_per_atom": -1.979, "energy_above_hull_meV_per_atom": 64, "cohesive_energy_eV_per_atom": 4.58, "band_gap_eV": 3.41, "gap_is_direct": false, "least_direct_gap_eV": 3.66, "density_g_per_cm3": 4.66, "volume_Å3_per_atom": 14.49, "magnetic_order": "none", "formation_energy_with_spin_orbit_eV_per_atom": -1.968, "band_gap_with_spin_orbit_eV": 3.41, "least_direct_gap_with_spin_orbit_eV": 3.66, "dimensions_of_bonding": 3, "is_polar": true, "nearest_neighbours_Å": {"Te–O": 1.84, "Ca–O": 2.29}, "neighbours": {"Ca": "7 O (6 at 2.29 to 2.53 and 1 at 2.88 Å)", "Te1": "5 O at 1.84 to 1.97 Å [TeO₅ trigonal bipyramid]", "Te2": "4 O (2 at 1.86, 1 at 2.10 and 1 at 2.23 Å, the nearest two 96° apart)", "O1, O4 and O5": "1 Te at 1.84 to 1.86 Å and 2 Ca at 2.29 to 2.48 Å", "O2": "2 Te at 1.95 and 2.10 Å (127° apart) and 2 Ca at 2.88 Å", "O3": "2 Te at 1.97 and 2.23 Å (129° apart) and 2 Ca at 2.53 Å"}, "shortest_distances_of_other_pairs_Å": {"Ca–Ca": 3.72}, "lowest_mixture_of_other_formulas": [{"formula": "Ca4Te5O14", "space_group": "Pbca", "share_of_atoms": 0.418, "formation_energy_eV_per_atom": -2.008, "structure_is_from": "the Materials Project"}, {"formula": "CaTeO4", "space_group": "Pbcn", "share_of_atoms": 0.382, "formation_energy_eV_per_atom": -1.963, "structure_is_from": "the Materials Project"}, {"formula": "Ca5Te3O14", "space_group": "Cmce", "share_of_atoms": 0.2, "formation_energy_eV_per_atom": -2.271, "structure_is_from": "the Materials Project"}], "energy_above_that_mixture_meV_per_atom": 64}, "notes_on_the_results": {"notes": ["DFT reaches this structure both by itself and after a learned potential has taken the relaxation's first steps. No distortion of lower symmetry was looked for, except any that an order of spins or orbitals brings, so the crystal may be unstable against one.", "In a separate calculation of its elastic constants at 0 K, a strain lowered the structure's energy, so it came out mechanically unstable. These values are for it undistorted.", "The crystal's relaxation moved far from the starting structure.", "Through its 7 O, Ca shares edges with 3 Ca and 2 Te, and corners with 1 Ca and 5 Te. Through its 5 O, Te1 shares edges with 2 Ca, and corners with 6 Ca and 2 Te (Te–O–Te 127 to 129°). Through its 4 O, Te2 shares edges with 2 Ca, and corners with 4 Ca and 2 Te (Te–O–Te 127 to 129°).", "No moments survive from a start with parallel spins.", "The band gap is indirect, from a point near k = (0, 0.33, 0.5) to the zone-boundary point k = (0.5, 0.5, 0). The least direct gap lies at the zone-boundary point k = (0.5, 0.5, 0). Here k is in the reciprocal axes of the conventional cell."]}, "run_times": {"relaxation_and_ground_state": ["The learned potential PET-MAD, first guess at the structure, which DFT may not use (11 atoms): 13 s on 4 vCPUs (Intel Xeon).", "Our DFT code, r²SCAN single point, 4 runs (11 atoms): from 8 s (36 k-points) to 24 s (250 k-points) on 4 vCPUs (AMD EPYC), summing to 64 s.", "Our DFT code, r²SCAN relaxation, 3 runs (11 atoms): from 8 s (36 k-points, 2 steps) to 27 s (36 k-points, 12 steps) on 4 vCPUs (AMD EPYC), summing to 51 s.", "Our DFT code, r²SCAN single point with band energies (11 atoms, 54 k-points, bands at 129 k-points): 12 s on 16 vCPUs (AMD EPYC).", "Our DFT code, r²SCAN single point with band energies (11 atoms, 54 k-points, bands at 52 k-points): 15 s on 4 vCPUs (AMD EPYC).", "Our DFT code, r²SCAN+SOC single point with band energies (11 atoms, 36 k-points, bands at 12 k-points): 12 s on 16 vCPUs (AMD EPYC).", "Together these used 16 vCPU-minutes."]}}